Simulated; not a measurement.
{"formula": "Ba4AsS2", "space_group": "Cmcm", "property": "electric field gradients and quadrupole couplings", "method": {"name": "r²SCAN+rVV10", "program": "dft", "known_error": "In our tests on 74 crystals, none a known magnet or with a U, 83 quadrupole couplings lay typically 10% from the measured ones, but small ones can be far off, and in four salts with nearly degenerate d orbitals Fe's Mössbauer splittings were mostly 1.6 to 3 times too large."}, "notes": ["The gradients are for atoms at rest. Vzz is the tensor's principal value of largest size. A coupling is the size of eQVzz/h, for the isotope's tabulated quadrupole moment Q (Stone, IAEA, INDC(NDS)-0833, 2021). A site's number counts its element's sites in the structure's order.", "The gradients are those of the magnetic state, whose order, uneven filling of the orbitals or slight distortion can give a site a gradient or an asymmetry that the structure's symmetry forbids. Where it makes a site's atoms differ, the largest is given. An NQR line leaves out the hyperfine field of that order, which would split it.", "The remaining notes are on the crystal's structure and ground state.", "r²SCAN+rVV10 can give a metal moments that are too large, or that the real one lacks, and can choose the wrong order."], "caution": "Some of these results are doubtful; see the notes after them.", "values": {"sites": {"Ba1": {"Vzz_1e21_V_per_m2": 16.6, "asymmetry": 0.19, "isotope": "137Ba", "quadrupole_coupling_size_MHz": 95.0, "highest_NQR_line_MHz": 47.8}, "Ba2": {"Vzz_1e21_V_per_m2": -1.71, "asymmetry": 0.12, "isotope": "137Ba", "quadrupole_coupling_size_MHz": 9.77, "highest_NQR_line_MHz": 4.9}, "Ba3": {"Vzz_1e21_V_per_m2": 6.81, "asymmetry": 0.22, "isotope": "137Ba", "quadrupole_coupling_size_MHz": 38.9, "highest_NQR_line_MHz": 19.6}, "As": {"Vzz_1e21_V_per_m2": -8.83, "asymmetry": 0.74, "Vzz_axis": "along a", "isotope": "75As", "quadrupole_coupling_size_MHz": 66.4, "highest_NQR_line_MHz": 36.1}, "S": {"Vzz_1e21_V_per_m2": -0.23, "asymmetry": 0.99, "isotope": "33S", "quadrupole_coupling_size_MHz": 0.389, "highest_NQR_line_MHz": 0.224}}}, "structure": {"cell": {"a": 4.577, "b": 14.755, "c": 15.082}, "sites": [["Ba", "4a", 0, 0, 0], ["Ba", "4c", 0, 0.4533, 0.25], ["Ba", "8f", 0, 0.2734, 0.6257], ["As", "4c", 0, 0.1153, 0.25], ["S", "8f", 0, 0.366, 0.058]], "relaxed_in": "r²SCAN+rVV10", "starting_structure": "a calculated one from the Alexandria database"}, "ground_state": {"method": "r²SCAN+rVV10", "program": "dft", "energy_above_hull_meV_per_atom": 63, "magnetic_order": "ferromagnetic", "kind_of_order_is_decided_in_this_method": false}, "notes_on_the_results": {"notes": ["By Löwdin's projections, As's p orbital along the axis of Vzz holds 1.38 electrons, and the two across it 1.33 each on average. These counts move charge from anions to cations, so they compare only between sites with like neighbours, and to about 0.03 electron. In our tests an imbalance of under 0.2 electron followed the gradient poorly.", "At Ba1, Ba2, Ba3 and S, a coarser mesh of k-points may change the gradient by up to a quarter, or by 0.04 × 10²¹ V/m² where it is small.", "Where the asymmetry is near 1, Vzz's sign and axis say little.", "The remaining notes are on the crystal's structure and ground state.", "The magnetic order is undecided, since a rougher run with opposed spins, which are slight within the atomic spheres, ended near or below parallel spins and wasn't followed up.", "The ground state's bands, in r²SCAN+rVV10, touch or overlap only slightly, and that functional can close a real gap."]}, "run_times": {"this_property": ["r²SCAN+rVV10 single point with electric field gradients, 2 runs (14 atoms, spin-polarised): 51 s (192 k-points) and 78 s (450 k-points) on 16 vCPUs (AMD EPYC).", "r²SCAN+rVV10 single point (14 atoms, 192 k-points, spin-polarised): 64 s on 16 vCPUs (AMD EPYC).", "Together these used 51 vCPU-minutes."]}}